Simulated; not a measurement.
{"formula": "Ag2GaAlTe4", "space_group": "I-4", "property": "second-order optical susceptibility", "method": {"name": "r²SCAN perturbation theory to third order, for the electrons at low frequency with the ions held, on the structure from r²SCAN+rVV10", "program": "The DFT code, with our own scripts for the figures over directions", "known_error": "In our tests on CdTe, ZnGeP₂, GaAs and ZnO, whose gaps in r²SCAN are under 1.5 eV, the largest entries were 1.2, 1.2, 1.35 and 3.2 times those measured with infrared light (ZnO's by Zu et al., arXiv:2304.14532), and a smaller entry was far rougher."}, "notes": ["The response has local fields but no excitons, and keeps r²SCAN's own gap, which is about 1.2 eV on its k-mesh, though a mesh can miss the band edges.", "d is half of χ⁽²⁾, in Voigt's notation with x, y and z along a, b and c. Symmetry, and Kleinman's at low frequency, gives the entries that aren't listed, and all change sign in the inverted crystal.", "A powder's d is Kurtz and Perry's root mean square over orientations, which ignores phase matching. The largest d is a size, without its sign.", "The values leave out spin–orbit coupling.", "The remaining notes are on the crystal's structure and ground state.", "r²SCAN+rVV10 puts Cu's and Ag's filled d levels too high, so such a compound's gap is typically 0.6 to 1.1 eV too narrow, and can close.", "With spin–orbit coupling a gap in r²SCAN+rVV10 is usually too narrow, so it needn't be nearer the real one than the gap without."], "structure": {"cell": {"a": 6.338, "c": 12.03}, "sites": [["Ag", "2a", 0, 0, 0], ["Ag", "2c", 0, 0.5, 0.25], ["Ga", "2b", 0, 0, 0.5], ["Al", "2d", 0, 0.5, 0.75], ["Te", "8g", 0.2304, 0.25, 0.6254]], "relaxed_in": "r²SCAN+rVV10", "starting_structure": "a calculated one from the Open Quantum Materials Database"}, "values": {"powder_d_pm_per_V": 82.4, "largest_d_with_pump_and_harmonic_polarised_alike_pm_per_V": 113, "light_polarised_for_that_d": "at θ = 55° from z and φ = −42° from x", "d_pm_per_V": {"d14": 96.8, "d31": -11.7}, "refractive_indices_for_light_polarised": {"across c": 2.95, "along c": 2.943}, "miller_ratio_pm_per_V": 0.181}, "ground_state": {"method": "r²SCAN+rVV10", "program": "dft", "energy_above_hull_meV_per_atom": 1, "magnetic_order": "none"}, "notes_on_the_results": {"notes": ["Miller's ratio is the powder's d over the cube of the mean linear susceptibility. The run bounds its own numerical error at 4.59 pm/V in an entry of d."]}, "run_times": {"this_property": ["r²SCAN DFPT Raman tensors and χ⁽²⁾ with their ground state (8 atoms, 4×4×4 k-mesh, 640-point k-mesh for the field's response in a reduced basis): 1.9 h on 16 vCPUs (Intel Xeon)."]}}